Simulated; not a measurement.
{"material": "amorphous SiO₂/largely crystalline HfO₂ with an oxide layer of 50% In and 50% Nb", "family": "dipole layers between amorphous silica and largely crystalline hafnia", "design": {"dopant": "Nb", "codopant": "In", "share": 50}, "added_cations_1e14_per_cm2": {"In": 3.63, "Nb": 3.63}, "method": "Learned potentials made this structure. NEP89 quenched the two films, and PET-MAD relaxed them, and then, with every mass set to 25 u, melted the middle of the stack at 5000 K, held it at 3200 K for 4.5 ps, cooled it to 1400 K in 9 ps and then to 100 K, and relaxed it. r²SCAN at 500 eV (PAW, Γ point, dipole correction) then relaxed it for up to 12 steps, towards 0.12 eV/Å. Atoms tagged 0 stayed where the potentials put them, and those tagged 2 moved as one body. The undoped stacks' and crystalline oxides' values were calculated beforehand in the DFT code, with the same PAW files. A threshold shift is the vacuum step of a blank, which is the same stack with a layer of HfO₂, less this stack's.", "check_against_measurements": "This method missed its check: for six elements, differences between mean shifts were 0.32 V off, where 0.25 was allowed and predicting no change gives 0.44. That supports a large change's direction, and not its size. The other quantities are unchecked. No measured shift was compared for In. No measured shift was compared for Nb.", "limits": "There is no silicon channel, gate metal or fixed charge, and the layer was put at the interface by hand. The potentials have no explicit long-range electrostatics. PET-MAD's energies favour large dipoles more than r²SCAN's do, so it probably exaggerates differences between layers. The slab's free faces can set its gap. The melt's height is fixed by an assumed volume for each oxide, which the added thickness mostly repeats.", "note": "This is one small glass. Its step scatters from glass to glass by 0.6 to 1.2 V, depending on the layer, so only the mean of many is a prediction. A state's shares are as the DFT code divides it among the atoms, and another division would give other shares.", "zero_of_the_shifts": "The blank only adds HfO₂ to HfO₂, which should shift nothing, yet its vacuum step lies 0.26 ± 0.05 V from that of the stack with no layer, for an unknown cause. So the zero of these shifts is unsure by about that much, and those from the blank were mostly more negative than the measured ones. This layer's mean shift is negative from the blank and positive from the stack with no layer, so the calculation doesn't show which way it moves a threshold.", "threshold_shift_of_all_cells_V": {"mean": -0.036, "standard_error": 0.068, "cells": 126, "mean_from_the_stack_with_no_layer": 0.229}, "r2SCAN": {"vacuum_step_hafnia_less_silica_eV": -2.013, "slab_gap_eV": 3.015, "highest_filled_state_shares": {"O": 0.95, "Si": 0.03, "Hf": 0.0, "Nb": 0.0, "In": 0.01}, "lowest_empty_state_shares": {"O": 0.33, "Si": 0.0, "Hf": 0.04, "Nb": 0.51, "In": 0.12}, "threshold_shift_V": 0.42, "largest_force_left_eV_per_angstrom": 0.129, "dopants": {"In": {"effective_coordination_number": 4.91, "oxygen_bond_angstrom": 2.142, "share_of_its_oxygens_on_Si": 0.21, "share_of_its_oxygens_on_Hf": 0.68}, "Nb": {"effective_coordination_number": 4.6, "oxygen_bond_angstrom": 1.918, "share_of_its_oxygens_on_Si": 0.07, "share_of_its_oxygens_on_Hf": 0.47}}, "Si_O_Si_bridges": 45, "oxygens_on_one_Si": 6, "O_O_bonds": 0}, "structure_from_the_learned_potentials": {"cell_angstrom": [10.5, 10.5, 30.0], "elements": "O O O Si O O Si O O Si Si Si O O Si Si O Si O Si O Si Si Si O O Si O Si O O O Si Si O O Si O O Si O O Si O O O O O O O O O O Si O Si Si O O Si O O O O O O O O Si O O O O O O O Hf Hf Hf Hf Hf Hf O Hf O Hf O O O O Hf O Hf O O O Hf O O Hf O O O O O O Hf Hf O O O O Hf Hf O O O O O O O O O O Hf O O O O O Hf Hf Hf Hf O Hf O Hf O O O O O Hf Nb Nb O O In O O O O O O In O O O O Nb O Nb In O In O O", "tags": "100100001000001110111101111100100010100001000010111100110001100001110101211222212111111212221122221122111111212121212111212221212211222212121221111111111111111111111111", "positions_angstrom": [[9.705, 9.1, 16.999], [1.394, 6.51, 7.732], [8.62, 4.161, 5.475], [0.594, 6.333, 11.234], [8.257, 10.079, 9.015], [5.277, 7.773, 5.947], [3.845, 8.242, 6.515], [9.301, 0.424, 6.913], [4.906, 8.344, 10.472], [4.896, 7.31, 9.225], [1.675, 0.043, 9.101], [8.517, 4.153, 8.603], [9.757, 8.275, 7.646], [2.667, 0.768, 8.064], [8.344, 9.998, 10.644], [7.009, 2.302, 11.35], [5.69, 2.283, 12.306], [6.628, 7.547, 6.801], [4.386, 5.889, 9.859], [2.472, 0.148, 12.24], [4.057, 2.137, 10.21], [7.302, 7.774, 12.525], [4.367, 3.67, 6.518], [4.458, 8.212, 12.042], [9.806, 9.925, 11.278], [9.952, 5.299, 11.751], [8.385, 5.008, 11.483], [0.947, 7.353, 12.481], [2.022, 5.938, 6.35], [6.277, 7.185, 8.368], [7.584, 8.653, 11.196], [3.202, 4.806, 6.383], [3.911, 0.792, 7.053], [8.727, 9.536, 7.564], [6.521, 2.663, 9.833], [3.847, 7.892, 8.119], [0.971, 7.177, 14.102], [3.892, 2.138, 6.095], [4.679, 3.568, 8.107], [0.535, 7.675, 8.453], [0.061, 2.708, 6.644], [7.98, 3.487, 11.922], [7.195, 4.681, 6.145], [7.486, 8.92, 6.733], [1.434, 8.998, 8.697], [0.747, 5.16, 5.633], [8.261, 8.204, 13.769], [3.81, 9.864, 6.272], [0.08, 7.125, 9.923], [7.636, 0.828, 11.295], [5.779, 8.081, 12.974], [1.316, 10.47, 13.321], [7.202, 4.192, 7.683], [10.064, 4.243, 6.295], [7.501, 6.174, 12.193], [3.49, 5.551, 11.19], [5.148, 2.332, 9.036], [7.341, 6.294, 6.084], [0.371, 0.977, 8.899], [4.167, 2.558, 11.775], [2.126, 0.091, 10.65], [2.702, 7.331, 5.76], [9.688, 4.899, 7.746], [8.979, 2.593, 8.72], [5.714, 4.137, 5.667], [1.913, 5.49, 10.836], [3.893, 4.153, 11.888], [8.193, 5.031, 9.891], [9.943, 1.676, 7.768], [3.69, 6.788, 12.217], [5.21, 1.019, 8.049], [3.606, 9.484, 12.498], [9.99, 0.841, 24.525], [1.135, 9.695, 18.743], [0.79, 3.073, 15.16], [1.24, 3.234, 22.509], [2.993, 4.651, 22.99], [1.24, 1.989, 24.097], [8.246, 7.233, 24.1], [9.894, 5.801, 18.459], [6.492, 4.652, 22.99], [8.176, 3.236, 20.423], [6.128, 0.353, 16.002], [8.323, 8.297, 20.335], [6.454, 7.205, 20.609], [9.825, 0.31, 18.324], [0.266, 5.718, 14.325], [8.252, 8.483, 22.518], [8.118, 6.996, 18.69], [1.242, 5.762, 22.71], [9.993, 9.897, 23.003], [1.244, 8.483, 22.517], [1.39, 3.337, 20.355], [9.962, 9.614, 20.854], [9.996, 8.53, 24.479], [2.992, 8.532, 24.473], [8.241, 1.986, 24.095], [2.99, 3.284, 24.465], [5.043, 9.71, 18.848], [6.511, 5.826, 19.164], [9.991, 3.282, 24.47], [4.741, 0.513, 22.706], [0.624, 0.774, 16.637], [3.051, 1.991, 20.012], [6.523, 9.691, 20.92], [8.191, 4.514, 18.854], [4.66, 8.262, 20.323], [8.542, 7.922, 15.839], [4.743, 5.766, 22.702], [5.004, 4.304, 18.669], [6.489, 3.283, 24.461], [3.12, 4.361, 20.883], [2.99, 9.9, 22.999], [6.698, 0.518, 19.447], [2.996, 6.089, 24.518], [6.45, 4.518, 20.817], [8.244, 0.509, 22.711], [9.98, 4.016, 20.896], [10.13, 7.121, 20.133], [8.401, 3.452, 15.037], [2.991, 0.843, 24.521], [2.844, 7.247, 20.156], [1.239, 0.511, 22.712], [4.739, 3.239, 22.507], [6.491, 9.9, 22.998], [6.428, 1.977, 20.808], [6.493, 6.089, 24.517], [3.135, 9.365, 17.016], [8.247, 3.234, 22.509], [8.244, 5.762, 22.706], [1.281, 8.66, 16.575], [4.742, 3.087, 20.405], [4.74, 1.989, 24.091], [4.744, 7.236, 24.096], [9.992, 6.087, 24.522], [9.993, 4.649, 22.995], [10.424, 4.053, 17.229], [1.243, 7.234, 24.101], [2.909, 4.125, 17.111], [6.494, 8.531, 24.47], [3.033, 9.665, 20.8], [4.742, 8.488, 22.514], [6.489, 0.843, 24.519], [1.184, 8.432, 20.393], [1.3, 2.482, 16.9], [4.544, 3.008, 17.232], [10.494, 8.368, 14.778], [8.468, 0.626, 14.347], [2.898, 5.888, 18.487], [2.201, 7.494, 15.088], [3.146, 1.616, 12.567], [5.798, 3.026, 15.937], [0.683, 2.083, 18.792], [8.113, 9.671, 18.87], [3.106, 1.65, 17.048], [5.131, 9.118, 16.729], [1.114, 7.032, 17.705], [1.175, 4.934, 19.223], [8.459, 1.353, 17.069], [4.824, 6.92, 18.581], [7.47, 1.561, 15.567], [5.287, 1.819, 18.563], [9.908, 4.404, 15.416], [3.059, 0.237, 18.821], [9.178, 6.091, 16.409], [9.868, 9.948, 13.304], [8.609, 1.499, 19.595], [6.676, 7.969, 16.263]]}, "structure_after_r2SCAN": {"cell_angstrom": [10.5, 10.5, 30.0], "elements": "O O O Si O O Si O O Si Si Si O O Si Si O Si O Si O Si Si Si O O Si O Si O O O Si Si O O Si O O Si O O Si O O O O O O O O O O Si O Si Si O O Si O O O O O O O O Si O O O O O O O Hf Hf Hf Hf Hf Hf O Hf O Hf O O O O Hf O Hf O O O Hf O O Hf O O O O O O Hf Hf O O O O Hf Hf O O O O O O O O O O Hf O O O O O Hf Hf Hf Hf O Hf O Hf O O O O O Hf Nb Nb O O In O O O O O O In O O O O Nb O Nb In O In O O", "tags": "100100001000001110111101111100100010100001000010111100110001100001110101211222212111111212221122221122111111212121212111212221212211222212121221111111111111111111111111", "positions_angstrom": [[10.239, 9.176, 16.695], [1.394, 6.51, 7.732], [8.62, 4.161, 5.475], [0.625, 6.3, 11.174], [8.257, 10.079, 9.015], [5.277, 7.773, 5.947], [3.845, 8.242, 6.515], [9.301, 0.424, 6.913], [5.009, 8.322, 10.476], [4.896, 7.31, 9.225], [1.675, 0.043, 9.101], [8.517, 4.153, 8.603], [9.757, 8.275, 7.646], [2.667, 0.768, 8.064], [8.397, 9.984, 10.624], [7.043, 2.265, 11.314], [5.73, 2.263, 12.278], [6.628, 7.547, 6.801], [4.396, 5.886, 9.848], [2.603, 0.124, 12.21], [4.062, 2.161, 10.213], [7.44, 7.738, 12.546], [4.367, 3.67, 6.518], [4.593, 8.206, 12.049], [9.906, 9.933, 11.127], [9.992, 5.299, 11.798], [8.425, 4.973, 11.49], [1.038, 7.441, 12.286], [2.022, 5.938, 6.35], [6.277, 7.185, 8.368], [7.71, 8.613, 11.213], [3.202, 4.806, 6.383], [3.911, 0.792, 7.053], [8.727, 9.536, 7.564], [6.536, 2.644, 9.812], [3.847, 7.892, 8.119], [1.441, 7.156, 13.856], [3.892, 2.138, 6.095], [4.679, 3.568, 8.107], [0.535, 7.675, 8.453], [0.061, 2.708, 6.644], [8.025, 3.442, 11.881], [7.195, 4.681, 6.145], [7.486, 8.92, 6.733], [1.434, 8.998, 8.697], [0.747, 5.16, 5.633], [8.51, 8.147, 13.712], [3.81, 9.864, 6.272], [0.055, 7.05, 9.876], [7.654, 0.787, 11.276], [5.91, 8.07, 12.998], [1.485, 10.312, 13.302], [7.202, 4.192, 7.683], [10.064, 4.243, 6.295], [7.546, 6.13, 12.218], [3.534, 5.546, 11.187], [5.148, 2.332, 9.036], [7.341, 6.294, 6.084], [0.371, 0.977, 8.899], [4.208, 2.566, 11.774], [2.192, 0.076, 10.637], [2.702, 7.331, 5.76], [9.688, 4.899, 7.746], [8.979, 2.593, 8.72], [5.714, 4.137, 5.667], [1.956, 5.454, 10.834], [3.953, 4.165, 11.909], [8.235, 5.032, 9.901], [9.943, 1.676, 7.768], [3.763, 6.802, 12.201], [5.21, 1.019, 8.049], [3.807, 9.537, 12.445], [10.58, 0.835, 24.062], [1.712, 9.678, 18.363], [1.372, 2.934, 14.749], [1.831, 3.228, 22.046], [3.584, 4.646, 22.527], [1.831, 1.983, 23.634], [8.837, 7.228, 23.637], [10.535, 5.731, 18.04], [7.083, 4.647, 22.527], [8.743, 3.271, 19.967], [6.742, 0.36, 15.868], [8.914, 8.33, 19.864], [7.092, 7.221, 20.075], [10.408, 0.339, 17.963], [1.126, 5.578, 14.049], [8.842, 8.477, 22.054], [8.761, 7.085, 18.067], [1.833, 5.756, 22.247], [10.584, 9.892, 22.54], [1.834, 8.478, 22.054], [1.998, 3.334, 19.908], [10.537, 9.622, 20.386], [10.587, 8.524, 24.016], [3.582, 8.526, 24.01], [8.832, 1.981, 23.632], [3.581, 3.278, 24.002], [5.582, 9.788, 18.463], [7.098, 5.887, 18.618], [10.582, 3.277, 24.007], [5.332, 0.507, 22.243], [1.335, 0.656, 16.271], [3.675, 2.014, 19.564], [7.105, 9.69, 20.474], [8.765, 4.57, 18.402], [5.237, 8.292, 19.875], [9.0, 7.803, 15.85], [5.334, 5.76, 22.239], [5.531, 4.414, 18.168], [7.08, 3.277, 23.998], [3.712, 4.369, 20.438], [3.58, 9.894, 22.536], [7.245, 0.554, 19.02], [3.587, 6.083, 24.055], [7.021, 4.561, 20.316], [8.834, 0.504, 22.248], [10.571, 4.046, 20.402], [10.659, 7.095, 19.716], [9.001, 3.424, 14.634], [3.582, 0.838, 24.058], [3.428, 7.234, 19.731], [1.83, 0.505, 22.249], [5.33, 3.234, 22.044], [7.082, 9.895, 22.535], [7.003, 2.004, 20.392], [7.084, 6.084, 24.054], [3.674, 9.373, 16.653], [8.838, 3.228, 22.046], [8.835, 5.757, 22.243], [1.786, 8.795, 16.179], [5.348, 3.152, 19.928], [5.331, 1.983, 23.628], [5.335, 7.23, 23.633], [10.583, 6.082, 24.059], [10.584, 4.643, 22.532], [11.052, 3.959, 16.82], [1.834, 7.229, 23.638], [3.465, 4.086, 16.632], [7.085, 8.526, 24.007], [3.606, 9.654, 20.372], [5.333, 8.482, 22.051], [7.08, 0.837, 24.056], [1.759, 8.365, 19.932], [1.933, 2.422, 16.459], [5.128, 3.022, 16.754], [10.828, 8.108, 14.639], [8.836, 0.603, 13.985], [3.497, 5.918, 17.995], [2.712, 7.713, 14.664], [3.189, 1.62, 12.572], [6.391, 3.055, 15.468], [1.32, 2.046, 18.388], [8.647, 9.717, 18.443], [3.757, 1.622, 16.622], [5.65, 9.117, 16.326], [1.662, 7.08, 17.313], [1.82, 4.929, 18.77], [9.18, 1.417, 16.655], [5.374, 6.995, 18.161], [8.029, 1.589, 15.251], [5.932, 1.958, 18.138], [10.529, 4.327, 15.014], [3.591, 0.249, 18.407], [9.774, 5.941, 16.018], [10.092, 9.639, 13.109], [9.175, 1.536, 19.184], [7.078, 7.777, 16.047]]}, "run_times": ["melt and quench of 2 cells with the learned potential PET-MAD, 64 runs (168 atoms): 4,223 to 6,777 s each on 4 vCPUs (AMD EPYC).", "r²SCAN relaxation, 127 runs (168 atoms): 143 to 1,041 s each on 16 vCPUs (AMD EPYC, Intel Xeon).", "HSE06 single point, 4 runs (168 atoms): 606 to 761 s each on 16 vCPUs (AMD EPYC, Intel Xeon)."]}